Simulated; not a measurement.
{"formula": "BaTiO3", "space_group": "P6_3/mmc", "property": "point defect", "of": {"defect": "N on O's site", "site": ["O", "12k", 0.1652, 0.3304, 0.5806]}, "method": {"name": "r²SCAN supercell at one k-point, searched from several starting structures in PBEsol, corrected for its size, and set against HSE06's band edges", "program": "VASP 6.6.1, with our DFT code for the band edges and the permittivity, and pydefect 0.10.1 for the correction", "known_error": "Twenty-four acceptors' levels were 0.26 eV from measured ones on average, and mostly too deep; formation energies were 0.5 eV off for Schottky and Frenkel pairs, nearly all in halides, and a like calculation of neutral oxygen vacancies was 0.8 eV off."}, "notes": ["Each charge's spin was chosen at a k-point that splits degenerate levels, and in PBEsol unless another came close there, so a higher one may be the true one. Only the nearest neighbours are listed, so longer bonds may be left out.", "The remaining notes are on the crystal's structure and ground state.", "The crystal lies 8 meV per atom above another structure of this formula, a measured one (COD 9016624) in space group R3m.", "A real form can lie above another if it is made at high pressure or temperature. DFT can also misrank two forms, as r²SCAN puts rutile above anatase, and hcp Co above bcc.", "The gap in r²SCAN is typically 20 to 30% too narrow, by our tests."], "caution": "Some of these results are doubtful; see the notes after them.", "values": {"stable_charges": null, "transition_levels": null, "formation_energy_with_fermi_level_at_valence_band_top_eV": null, "formation_energy_with_fermi_level_in_mid_gap_eV": null}, "structure": {"cell": {"a": 5.727, "c": 13.954}, "sites": [["Ba", "2b", 0, 0, 0.25], ["Ba", "4f", "1/3", "2/3", 0.097], ["Ti", "2a", 0, 0, 0], ["Ti", "4f", "1/3", "2/3", 0.6537], ["O", "6h", 0.5179, 0.0358, 0.25], ["O", "12k", 0.1652, 0.3304, 0.5806]], "relaxed_in": "r²SCAN", "starting_structure": "a measured one from the Crystallography Open Database"}, "ground_state": {"method": "r²SCAN", "program": "our DFT code", "energy_above_hull_meV_per_atom": 8, "magnetic_order": "none"}, "notes_on_the_results": {"notes": ["By its imaginary polar vibration the perfect crystal would distort at 0 K, and these numbers are for the undistorted form.", "Charges from +3 to −1 were calculated, in a supercell of 90 atoms whose images lie 9.9 Å apart. There, at one mean-value k-point, away from Γ, VASP relaxed 20 defect structures with PBEsol, and then, with r²SCAN, the best at each charge that the defect held. A relaxation stops, often at its first step in the second functional, once it is predicted to gain under 4 meV more in the first or 8 meV in the second, and that gain is counted. One that runs out of steps may have up to 50 meV left. The size correction (after Kumagai and Oba) uses a static permittivity taken as 121 to over 200 by axis. In our DFT code's perturbation theory with r²SCAN a polar vibration is imaginary, at 123i cm⁻¹, so the crystal has no static permittivity of its own, and that vibration is taken as real and very soft. Of two sites it is on the one that is lowest at a charge of −1, by 0.29 eV in PBEsol. Its other charges were started only there, and on another site its levels may differ.", "The band edges are HSE06's, by our DFT code, 3.3 eV apart. Aligned by the mean electrostatic potential, HSE06's valence-band top lies 0.72 eV below r²SCAN's, and its conduction-band bottom 0.40 eV above r²SCAN's, whose gap is 2.19 eV with the supercell's settings. Unless it is said below, a deep level stays put while those edges move, so its depth changes by that edge's shift.", "The defect's levels aren't settled, since the perfect crystal itself gains by the distortion that the defect sets off.", "What follows is what came out all the same, and none of it is settled. Started from the distortion around one of the defect's states, the perfect supercell falls by 0.15 eV in PBEsol, and each state's energy may hold a gain of that kind. As the Fermi level rises through the gap, the defect's charge goes from +3 to +2, then −1. (+3/+2) lies 1.08 eV above the valence-band top and 2.23 eV below the conduction-band bottom. (+2/−1) lies 1.38 eV above the valence-band top and 1.93 eV below the conduction-band bottom. It takes more than one electron at once (negative U), and there the charge +1 lies 0.15 eV higher and 0 lies 0.08 eV higher.", "At a charge of −1, it has 2 Ti at 1.87 Å and 3 Ba at 2.90 Å, where O had 2 Ti at 1.95 to 1.99 Å and 3 Ba at 2.87 Å. At a charge of +2, with one unpaired electron and 58% of the atoms' spin on one N, it has 1 O at 1.38 Å, 1 Ti at 2.07 Å and 2 Ba at 2.89 to 3.04 Å, where O had 2 Ti at 1.95 to 1.99 Å and 3 Ba at 2.87 Å (of which 1 Ba is now 3.12 Å away and 1 Ti is now 2.23 Å away), and lies 0.3 Å off the site, and one O atom has moved 1.2 Å towards the defect's site. At a charge of +3, with two unpaired electrons and 78% of the atoms' spin on one N and one O, it has 1 O at 1.28 Å and 1 Ba at 2.85 Å, where O had 2 Ti at 1.95 to 1.99 Å and 3 Ba at 2.87 Å (of which 2 Ba are now 3.17 to 3.22 Å away and 2 Ti are now 2.23 to 2.28 Å away), and lies 0.4 Å off the site, and one O atom has moved 1.2 Å towards the defect's site.", "Formation energy, not settled: 1.82 eV with the Fermi level in mid-gap (−1.75 eV at the valence-band top and 0.16 eV at the conduction-band bottom), under the conditions of growth that favour the defect most, with chemical potentials, counted from the elements at 0 K, of −1.03 eV for N and −4.06 eV for O, in equilibrium with N₂ gas at 1000 K and 1 bar, solid Ba₄Ti₃O₁₀ from the Materials Project and solid TiN from the Materials Project. Where the energy is below zero, the defect would form until it had moved the Fermi level.", "At a charge of 0 the defect can capture an electron from the conduction-band bottom, which frees 2.01 eV. Its luminescence isn't settled, since its levels aren't, so these numbers are only for information. The atoms then move, by 1.9 amu^½ Å in mass-weighted distance, and give 1.07 eV to phonons, so the emission peaks at 0.94 eV. Of that relaxation, 0.30 eV is the correction for the cell's size, mostly for the ions' polarisation beyond it. The motion and its forces are only those within the cell. By the forces that set off that motion, the phonons' mean energy is 60 meV, and so the Huang–Rhys factor is 18. That makes the band 0.60 eV wide at half its height in the cold, and 0.66 eV at 300 K. The two states' parabolas cross 0.21 eV up, which is the classical barrier to capture without light. Any error in HSE06's gap passes into these energies. This capture is at the level (0/−1), 1.30 eV above the valence-band top and 2.01 eV below the conduction-band bottom. That isn't among the levels above, since the state at a charge of 0 misses being stable by 0.08 eV where it comes nearest. In that state, with one unpaired electron and 60% of the atoms' spin on one N, it has 2 Ti at 2.01 Å and 3 Ba at 2.87 to 2.90 Å, where O had 2 Ti at 1.95 to 1.99 Å and 3 Ba at 2.87 Å."]}, "run_times": {"this_property": ["Our DFT code, r²SCAN single point (30 atoms, 32 k-points): 21 s on 4 vCPUs (Intel Xeon Platinum 8488C).", "Our DFT code, HSE06 single point (30 atoms, 32 k-points): 66 s on 16 vCPUs (AMD EPYC).", "Our DFT code, r²SCAN single point with band energies (30 atoms, 75 k-points, bands at 4 k-points): 23 s on 4 vCPUs (Intel Xeon 6975P-C).", "Our DFT code, r²SCAN DFPT Γ-point phonons, permittivity and Born charges with their ground state (30 atoms, 50 k-points, further k-points of its own for the field's response): 1.8 min on 16 vCPUs (AMD EPYC).", "pydefect, finite-size charge corrections, 24 runs: 2 to 3 s each on 4 vCPUs, summing to 55 s.", "Its runs, timed or not, include those on the perfect crystal, and any on an element, but not those behind its hull of competing phases."]}}